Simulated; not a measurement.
{"formula": "Tl6I5F", "space_group": "C2/m", "property": "electric field gradients and quadrupole couplings", "method": {"name": "r²SCAN+rVV10", "program": "dft", "known_error": "In our tests on 74 crystals, 83 quadrupole couplings of various elements lay typically 10% from the measured ones, and within 25% four times in five, though small ones can be far off."}, "notes": ["The gradients are for atoms at rest. Vzz is the tensor's principal value of largest size. A coupling is the size of eQVzz/h, for the isotope's tabulated quadrupole moment Q (Stone, IAEA, INDC(NDS)-0833, 2021). A site's number counts its element's sites in the structure's order.", "Spin–orbit coupling is left out, which can move the gradients at and beside Tl and I. In our tests it moved some heavy elements' by next to nothing, and Bi's in Bi₂Se₃ by over half.", "We haven't compared a gradient at Tl1 and Tl2 with measurement, so the known error doesn't cover it.", "The remaining notes are on the crystal's structure and ground state.", "Without spin–orbit coupling, the gap in r²SCAN+rVV10 of a halide of Tl or Pb is typically about 10% too narrow.", "With spin–orbit coupling a gap in r²SCAN+rVV10 is usually too narrow, so it needn't be nearer the real one than the gap without."], "caution": "Some of these results are doubtful; see the notes after them.", "structure": {"cell": {"a": 7.896, "b": 14.857, "c": 8.17, "beta": 113.49}, "sites": [["Tl", "4i", 0.3308, 0, 0.7307], ["Tl", "8j", 0.209, 0.3518, 0.7157], ["I", "2a", 0, 0, 0], ["I", "4g", 0, 0.3045, 0], ["I", "4h", 0, 0.1496, 0.5], ["F", "2d", 0, 0.5, 0.5]], "relaxed_in": "r²SCAN+rVV10", "starting_structure": "a calculated one from the Alexandria database"}, "values": {"sites": {"Tl1": {"Vzz_1e21_V_per_m2": 6.16, "asymmetry": 0.26}, "Tl2": {"Vzz_1e21_V_per_m2": 3.7, "asymmetry": 0.84}, "I1": {"Vzz_1e21_V_per_m2": -11.9, "asymmetry": 0.88, "Vzz_axis": "at 84° to its shortest bond (to Tl)", "isotope": "127I", "quadrupole_coupling_size_MHz": 198, "highest_NQR_line_MHz": 53.5}, "I2": {"Vzz_1e21_V_per_m2": -9.18, "asymmetry": 0.21, "Vzz_axis": "at 57° to its shortest bond (to Tl)", "isotope": "127I", "quadrupole_coupling_size_MHz": 153, "highest_NQR_line_MHz": 45.4}, "I3": {"Vzz_1e21_V_per_m2": -9.17, "asymmetry": 0.56, "Vzz_axis": "at 59° to its shortest bond (to Tl)", "isotope": "127I", "quadrupole_coupling_size_MHz": 153, "highest_NQR_line_MHz": 43.4}, "F": {"Vzz_1e21_V_per_m2": 1.8, "asymmetry": 0.03}}}, "ground_state": {"method": "r²SCAN+rVV10", "program": "dft", "energy_above_hull_meV_per_atom": 52, "magnetic_order": "none"}, "notes_on_the_results": {"notes": ["By Löwdin's projections, I1's p orbital along the axis of Vzz holds 1.84 electrons, and the two across it 1.70 each on average; I2's p orbital along the axis of Vzz holds 1.79 electrons, and the two across it 1.72 each on average; I3's p orbital along the axis of Vzz holds 1.78 electrons, and the two across it 1.71 each on average. These counts move charge from anions to cations, so they compare only between sites with like neighbours, and to about 0.03 electron. In our tests an imbalance of under 0.2 electron followed the gradient poorly.", "Where the asymmetry is near 1, Vzz's sign and axis say little."]}, "run_times": {"this_property": ["r²SCAN+rVV10 single point with electric field gradients (12 atoms, 108 k-points): 24 s on 16 vCPUs (Intel Xeon).", "r²SCAN+rVV10 single point (12 atoms, 108 k-points): 9 s on 16 vCPUs (AMD EPYC).", "Together these used 8.8 vCPU-minutes."]}}